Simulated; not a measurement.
{"formula": "Na2TlIrCl8", "space_group": "P2/m", "property": "Mössbauer parameters", "of": {"nucleus": "193Ir"}, "method": {"name": "r²SCAN+rVV10", "program": "dft", "known_error": "These runs use's own PAW data, which differ from the ground state's."}, "notes": ["Spin–orbit coupling is left out, which can move the gradients at and beside Tl and Ir. In our tests it moved some heavy elements' by next to nothing, and Bi's in Bi₂Se₃ by over half."], "caution": "The crystal's structure or ground state is in some doubt; see the notes after the results.", "structure": {"cell": {"a": 5.949, "b": 7.748, "c": 6.281, "beta": 92.81}, "sites": [["Na", "2i", 0, 0.2639, 0], ["Tl", "1g", 0.5, 0, 0.5], ["Ir", "1h", 0.5, 0.5, 0.5], ["Cl", "2m", 0.2427, 0, 0.165], ["Cl", "2n", 0.273, 0.5, 0.1828], ["Cl", "4o", 0.2775, 0.2812, 0.6376]], "relaxed_in": "r²SCAN+rVV10", "starting_structure": "a calculated one from the Alexandria database"}, "values": {"sites": {"Ir": {"isomer_shift_mm_per_s": -1.82, "quadrupole_splitting_mm_per_s": -2.76, "Vzz_1e21_V_per_m2": -17.9, "asymmetry": 0.08, "Vzz_axis": "towards a neighbouring Cl"}}}, "ground_state": {"method": "r²SCAN+rVV10", "program": "dft", "energy_above_hull_meV_per_atom": 58, "magnetic_order": "none"}, "notes_on_the_results": {"notes": ["The parameters are for atoms at rest. Velocities are for the γ ray of 73 keV. The splitting has the sign of eQVzz, for the ground level's tabulated quadrupole moment Q of +751 mb (Stone, IAEA, INDC(NDS)-0833, 2021).", "By Löwdin's projections in the DFT code, Ir's d orbitals hold 7.59 electrons, and dxy + dx²−y² − (dxz + dyz)/2 − dz² is −0.15, with z along the axis of Vzz. These counts move charge from anions to cations, so they compare only between sites with like neighbours, and to about 0.03 electron. A positive imbalance makes Vzz more positive, but uneven p orbitals, which aren't counted, often outweigh it.", "The isomer shift is against Ir metal, from the density at the nucleus by a straight line that is fitted to the measured shifts of 7 sites. So few sites make the known error itself unsure, and five of them are complex ions, which we calculated in salts of our own choice.", "The remaining notes are on the crystal's structure and ground state.", "In our tests on compounds of Rh, Ir, Pd, Pt or Au with oxygen or a halogen, so narrow a gap in r²SCAN+rVV10 was typically 45 to 65% narrower than HSE06's, which may itself be too wide."]}, "run_times": {"this_property": ["r²SCAN+rVV10 single point with electric field gradients (12 atoms, 144 k-points): 69 s on 4 vCPUs (Intel Xeon).", "r²SCAN+rVV10 single point (12 atoms, 144 k-points): 19 s on 16 vCPUs (Intel Xeon).", "Together these used 9.7 vCPU-minutes."]}}